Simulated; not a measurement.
{"formula": "Y3Ru2Sn", "space_group": "P4/mmm", "property": "Mössbauer parameters", "of": {"nucleus": "99Ru"}, "method": {"name": "r²SCAN", "program": "dft", "known_error": "In our tests its isomer shifts missed 11 measured ones by 0.06 mm/s on average, of a range of 1.9."}, "notes": ["The parameters are for atoms at rest. Velocities are for the γ ray of 89.4 keV. The coupling is eQVzz, for the excited level's tabulated quadrupole moment Q of +231 mb (Stone, IAEA, INDC(NDS)-0833, 2021).", "The isomer shift is against Ru metal, from the density at the nucleus by a straight line that is fitted to the measured shifts of 11 sites. Four of those are complex ions, which we calculated in salts of our own choice. We haven't compared this nucleus's calculated couplings with measured ones.", "Spin–orbit coupling is left out, which can move the gradients at and beside Sn. In our tests it moved some heavy elements' by next to nothing, and Bi's in Bi₂Se₃ by over half."], "structure": {"cell": {"a": 3.496, "c": 10.729}, "sites": [["Y", "1a", 0, 0, 0], ["Y", "2g", 0, 0, 0.3043], ["Ru", "2h", 0.5, 0.5, 0.1587], ["Sn", "1d", 0.5, 0.5, 0.5]], "relaxed_in": "r²SCAN", "starting_structure": "a calculated one from the Alexandria database"}, "values": {"sites": {"Ru": {"isomer_shift_mm_per_s": -0.19, "quadrupole_coupling_mm_per_s": 0.25, "Vzz_1e21_V_per_m2": 3.18, "asymmetry": 0, "Vzz_axis": "along c"}}}, "ground_state": {"method": "r²SCAN", "program": "dft", "energy_above_hull_meV_per_atom": 87, "magnetic_order": "none"}, "notes_on_the_results": {"notes": ["By Löwdin's projections, Ru's d orbitals hold 7.53 electrons, and dxy + dx²−y² − (dxz + dyz)/2 − dz² is −0.01, with z along the axis of Vzz. These counts move charge from anions to cations, so they compare only between sites with like neighbours, and to about 0.03 electron. A positive imbalance makes Vzz more positive, but uneven p orbitals, which aren't counted, often outweigh it."]}, "run_times": {"this_property": ["r²SCAN single point with electric field gradients (6 atoms, 2,890 k-points): 9 s on 16 vCPUs (AMD EPYC).", "r²SCAN single point with electric field gradients (6 atoms, 1,352 k-points): 24 s on 4 vCPUs (AMD EPYC).", "r²SCAN single point (6 atoms, 726 k-points): 21 s on 4 vCPUs (AMD EPYC).", "Together these used 5.4 vCPU-minutes."]}}